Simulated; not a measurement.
{"formula": "Ti2Nb2Ni2C", "space_group": "I-4m2", "property": "relaxed structure and formation energy", "method": {"name": "r²SCAN", "program": "dft", "known_error": "On magnetic metals in our tests, it missed measured formation enthalpies by 0.08 eV per atom and volumes by 2% on average. Its competing phases and elements may have used any of our builds. Put on one zero, their energies agreed within 0.13 meV per atom in nine of ten, but about one magnetic run in fifty ended in another state."}, "notes": ["A learned potential took the relaxation's first steps, and DFT finished it. No distortion of lower symmetry was looked for, except any that an order of spins or orbitals brings, so the crystal may be unstable against one.", "The hull is built from a list of measured and predicted phases of these elements, in the same method. Most of those were relaxed by a learned potential and then loosely by DFT, which in a few left the potential's cell as it was.", "In our tests the cohesive energies of 22 transition metals missed by 0.4 eV per atom on average, and a compound carries its elements' errors in proportion.", "The states at the Fermi level are averaged over about 0.1 eV.", "A label such as Ti1 counts that element's sites, in the structure's order.", "Our list of phases has no other structure of this formula, so none was compared.", "The relaxed crystal is itself among the listed phases, one from the Materials Project."], "caution": "Some of these results are doubtful; see the notes after them.", "values": {"formation_energy_eV_per_atom": -0.484, "energy_above_hull_meV_per_atom": 8, "cohesive_energy_eV_per_atom": 6.08, "band_gap_eV": 0.0, "states_at_fermi_level_per_eV_per_atom": 0.9, "unenhanced_sommerfeld_coefficient_mJ_per_K2_per_mol_of_atoms": 2.12, "density_g_per_cm3": 7.15, "volume_Å3_per_atom": 13.62, "magnetic_order": "antiferromagnetic", "kind_of_order_is_decided_in_this_method": false, "net_moment_μB_per_formula_unit": 0.0, "dimensions_of_bonding": 3, "is_polar": false, "nearest_neighbours_Å": {"Ti–C": 2.12, "Nb–C": 2.14, "Ti–Ni": 2.46}, "neighbours": {"Ti1": "2 C at 2.12 Å (140° apart), 4 Ni (2 at 2.71 and 2 at 2.96 Å), 6 Nb (2 at 2.98 and 4 at 3.06 Å) and 4 Ti (2 at 3.02 and 2 at 3.06 Å)", "Ti2": "6 Ni at 2.46 to 2.49 Å, 4 Nb (1 at 2.94, 2 at 2.98 and 1 at 3.05 Å) and 2 Ti at 3.02 Å [icosahedron]", "Nb1": "2 C at 2.15 Å (144° apart), 4 Ni (2 at 2.78 and 2 at 3.11 Å), 6 Ti (2 at 2.94 and 4 at 2.98 Å) and 4 Nb at 3.10 Å", "Nb2": "2 C at 2.14 Å (143° apart), 4 Ni (2 at 2.78 and 2 at 2.88 Å), 4 Nb at 3.00 Å and 6 Ti (2 at 3.05 and 4 at 3.06 Å)", "Nb3": "2 C at 2.17 Å (145° apart), 4 Ni (2 at 2.81 and 2 at 3.08 Å), 6 Nb (2 at 2.95, 2 at 3.00 and 2 at 3.10 Å) and 4 Ti (2 at 2.98 and 2 at 3.06 Å)", "Ni1": "5 Ti (2 at 2.46, 1 at 2.47 and 2 at 2.96 Å), 3 Ni (2 at 2.52 and 1 at 2.61 Å) and 4 Nb (1 at 2.78, 2 at 2.81 and 1 at 3.11 Å)", "Ni2": "5 Ti (1 at 2.48, 2 at 2.49 and 2 at 2.71 Å), 3 Ni (1 at 2.62 and 2 at 2.73 Å) and 4 Nb (1 at 2.78, 1 at 2.88 and 2 at 3.08 Å)", "C": "2 Ti at 2.12 Å and 4 Nb (1 at 2.14, 1 at 2.15 and 2 at 2.17 Å) [CTi₂Nb₄ octahedron, angles 86 to 92°]"}, "lowest_mixture_of_other_formulas": [{"formula": "TiNi3", "space_group": "P6_3/mmc", "share_of_atoms": 0.381, "formation_energy_eV_per_atom": -0.465, "structure_is_from": "the Materials Project"}, {"formula": "Nb", "share_of_atoms": 0.286}, {"formula": "Ti6C5", "space_group": "C2/m", "share_of_atoms": 0.175, "formation_energy_eV_per_atom": -0.984, "structure_is_from": "Alexandria"}, {"formula": "Ti3C2", "space_group": "Fddd", "share_of_atoms": 0.159, "formation_energy_eV_per_atom": -0.903, "structure_is_from": "Alexandria"}], "energy_above_that_mixture_meV_per_atom": 8}, "structure": {"cell": {"a": 8.16, "c": 11.458}, "sites": [["Ti", "8g", 0.1878, 0.1878, 0], ["Ti", "8i", 0.2433, 0, 0.3677], ["Nb", "4e", 0, 0, 0.1782], ["Nb", "4f", 0, 0.5, 0.0617], ["Nb", "8h", 0.1809, 0.6809, 0.25], ["Ni", "8i", 0.1597, 0, 0.575], ["Ni", "8i", 0.3395, 0, 0.1623], ["C", "8i", 0.2506, 0, 0.8796]], "relaxed_in": "r²SCAN", "before_relaxation": {"source": "a calculated one from the Materials Project", "space_group": "I-4m2", "cell": {"a": 8.218, "c": 11.492}, "sites": [["Ti", "8g", 0.1847, 0.1847, 0], ["Ti", "8i", 0.2476, 0, 0.3728], ["Nb", "4e", 0, 0, 0.1828], ["Nb", "4f", 0, 0.5, 0.066], ["Nb", "8h", 0.1828, 0.6828, 0.25], ["Ni", "8i", 0.1584, 0, 0.5775], ["Ni", "8i", 0.3372, 0, 0.1653], ["C", "8i", 0.2485, 0, 0.8788]]}}, "notes_on_the_results": {"notes": ["The formation energy is relative to ω-Ti (lower in r²SCAN than its usual form), bcc Nb, ferromagnetic fcc Ni and graphite.", "The magnetic order is undecided, since the lowest states are too close to rank with confidence. DFT often gives a metal weak moments that the real one lacks, so this one's may not be real."]}, "run_times": {"relaxation_and_ground_state": ["The learned potential PET-OMat, first guess at the structure, which DFT may not use (28 atoms): 15 s on 4 vCPUs (Intel Xeon).", "r²SCAN single point, 2 runs (28 atoms): 37 s (3×3×3 k-mesh, spin-polarised) and 41 s (5×5×5 k-mesh, light settings) on 4 vCPUs (Intel Xeon).", "r²SCAN single point, 14 runs (spin-polarised): from 33 s (28 atoms, 5×5×5 k-mesh, light settings) to 3.7 min (56 atoms, 108 k-points) on 16 vCPUs, summing to 26 min.", "r²SCAN relaxation (28 atoms, 5×5×5 k-mesh, spin-polarised, 8 steps): 2.0 min on 16 vCPUs (Intel Xeon).", "r²SCAN single point with band energies (56 atoms, 108 k-points, bands at 55 k-points, spin-polarised): 9.2 min on 16 vCPUs (Intel Xeon).", "Together these used 10 vCPU-hours."]}}